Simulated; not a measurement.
{"formula": "AgSnNb2S4", "space_group": "P-3m1", "property": "plasma frequency and Fermi velocity", "method": {"name": "r²SCAN", "program": "The DFT code and BoltzTraP2 26.3.1", "known_error": "In our tests on 28 metals, its plasma frequencies missed the measured ones by 13% in the median and were mostly too high, most of all in the magnets Fe and FeSn, at 1.7 and 2.6 times the measured."}, "notes": ["BoltzTraP2 interpolated the bands from 1057 irreducible k-points. The sums over the Fermi surface are at 300 K, without spin–orbit coupling. The plasma frequency is Drude's, unscreened. All electrons are taken to have one mean free path λ, which isn't calculated. Correlations that make electrons heavier are left out."], "structure": {"cell": {"a": 3.349, "c": 16.588}, "sites": [["Ag", "1a", 0, 0, 0], ["Sn", "1b", 0, 0, 0.5], ["Nb", "2d", "1/3", "2/3", 0.2371], ["S", "2c", 0, 0, 0.144], ["S", "2c", 0, 0, 0.3304]], "relaxed_in": "r²SCAN", "starting_structure": "a calculated one from the Open Quantum Materials Database"}, "values": {"plasma_frequency_eV": 3.41, "rms_fermi_velocity_1e5_m_per_s": 6.31, "resistivity_times_mean_free_path_1e-16_ohm_m2": 32.1, "lowest_plasma_frequency_eV": 1.65, "highest_plasma_frequency_eV": 4.01, "resistivity_times_mean_free_path_along_best_axis_1e-16_ohm_m2": 24.2, "resistivity_times_mean_free_path_along_worst_axis_1e-16_ohm_m2": 94.1}, "ground_state": {"method": "r²SCAN", "program": "dft", "energy_above_hull_meV_per_atom": 21, "magnetic_order": "none"}, "notes_on_the_results": {"notes": ["The plasma frequency is 4.01 eV in the ab plane and 1.65 along c, with a root mean square of 3.41. On their own k-mesh, these sums have 0.23 states per eV and atom at the Fermi level.", "The resistivity times λ is 24.2 × 10⁻¹⁶ Ω m² in the ab plane and 94.1 along c, with a harmonic mean of 32.1."]}, "run_times": {"this_property": ["r²SCAN single point with band energies (8 atoms, 288 k-points, bands at 62 k-points): 13 s on 4 vCPUs (AMD EPYC).", "r²SCAN single point with band energies, 6 runs (8 atoms, 288 k-points): from 8 s (bands at 165 k-points) to 19 s (bands at 1,057 k-points) on 16 vCPUs (AMD EPYC), summing to 79 s.", "BoltzTraP2, band interpolation and Boltzmann transport, 4 runs (8 atoms, 4 bands): from 7 s (62 irreducible k-points) to 13 s (1,057 irreducible k-points) on 4 vCPUs (AMD EPYC), summing to 37 s.", "Together these used 24 vCPU-minutes."]}}